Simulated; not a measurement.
{"formula": "TbB4", "space_group": "P4/mbm", "property": "formation and cohesive energy", "units": {"formation energy": "eV per atom"}, "notes": ["The measured volume is a single paper's, mostly at room temperature, and other papers' can differ from it by 1 or 2%.", "These energies are for 0 K, without zero-point motion, and without spin–orbit coupling unless their method names it.", "The starting structure is a measured one from the Crystallography Open Database, with 20 atoms in the primitive cell.", "Our PAW files hold the 4f electrons of Tb in the core, as those of a trivalent ion, so its 4f moments and levels are left out unless a method treats that shell by name.", "A method without structure_from relaxed the crystal itself. Its time sums all of its runs on this crystal, with any search of magnetic orders. A method with structure_from starts from that ground state, whose runs its time leaves out, and so does one with relaxed_again_from, which then relaxes the crystal by its own method. Runs on elements and free atoms, which many crystals share, are mostly left out too. Machines differ, so like runs' times can differ severalfold. K-points are counted before symmetry."], "calculated": {"the local density approximation": [{"method": "LDA", "program": "our DFT code", "notes": ["Its PAW files were made for PBE, and in tests two programs' LDA formation energies typically differed by 0.01 eV per atom, and by 0.02 in oxides."], "values": {"formation energy": -0.637}, "volume_above_measured_percent": -4.5, "vCPU_hours": 0.17, "longest_run": "Our DFT code, LDA single point (20 atoms, 48 k-points, spin-polarised): 19 s on 4 vCPUs (Intel Xeon)"}], "GGAs": [{"method": "AM05", "program": "VASP 6.6.1", "values": {"formation energy": -0.622}, "volume_above_measured_percent": -2.4}, {"method": "BLYP", "program": "our DFT code", "values": {"formation energy": -0.569}, "volume_above_measured_percent": 2.4, "vCPU_hours": 0.21, "longest_run": "Our DFT code, BLYP single point (20 atoms, 48 k-points, spin-polarised): 22 s on 4 vCPUs (Intel Xeon)"}, {"method": "PBE", "program": "our DFT code", "values": {"formation energy": -0.6}, "volume_above_measured_percent": 0.0, "vCPU_hours": 0.18, "longest_run": "Our DFT code, PBE single point (20 atoms, 48 k-points, spin-polarised): 29 s on 4 vCPUs (Intel Xeon)"}, {"method": "PBEsol", "program": "our DFT code", "values": {"formation energy": -0.627}, "volume_above_measured_percent": -2.1, "vCPU_hours": 0.18, "longest_run": "Our DFT code, PBEsol single point (20 atoms, 48 k-points, spin-polarised): 22 s on 4 vCPUs (Intel Xeon)"}, {"method": "revPBE", "program": "our DFT code", "values": {"formation energy": -0.588}, "volume_above_measured_percent": 1.5, "vCPU_hours": 0.22, "longest_run": "Our DFT code, revPBE single point (20 atoms, 48 k-points, spin-polarised): 21 s on 4 vCPUs (Intel Xeon)"}, {"method": "RPBE", "program": "our DFT code", "values": {"formation energy": -0.583}, "volume_above_measured_percent": 2.0, "vCPU_hours": 0.18, "longest_run": "Our DFT code, RPBE single point (20 atoms, 48 k-points, spin-polarised): 22 s on 4 vCPUs (Intel Xeon)"}], "GGAs with dispersion forces": [{"method": "BEEF-vdW", "program": "VASP 6.6.1", "values": {"formation energy": -0.602}, "volume_above_measured_percent": -0.2}, {"method": "optB86b-vdW", "program": "VASP 6.6.1", "values": {"formation energy": -0.635}, "volume_above_measured_percent": -0.7}, {"method": "optB88-vdW", "program": "VASP 6.6.1", "values": {"formation energy": -0.626}, "volume_above_measured_percent": -0.2}, {"method": "PBE+D3", "program": "our DFT code", "values": {"formation energy": -0.638}, "volume_above_measured_percent": -2.4, "vCPU_hours": 0.27, "longest_run": "Our DFT code, PBE+D3 single point with band energies (20 atoms, 216 k-points, bands at 138 k-points): 28 s on 16 vCPUs (Intel Xeon)"}, {"method": "rev-vdW-DF2", "program": "VASP 6.6.1", "values": {"formation energy": -0.63}, "volume_above_measured_percent": -1.0}, {"method": "revPBE+D3", "program": "our DFT code", "values": {"formation energy": -0.654}, "volume_above_measured_percent": -3.0, "vCPU_hours": 0.2, "longest_run": "Our DFT code, revPBE+D3 single point (20 atoms, 48 k-points, spin-polarised): 21 s on 4 vCPUs (Intel Xeon)"}, {"method": "rVV10", "program": "VASP 6.6.1", "values": {"formation energy": -0.573}, "volume_above_measured_percent": 0.6}, {"method": "vdW-DF-cx", "program": "VASP 6.6.1", "values": {"formation energy": -0.644}, "volume_above_measured_percent": -1.0}, {"method": "vdW-DF2", "program": "VASP 6.6.1", "values": {"formation energy": -0.545}, "volume_above_measured_percent": 3.0}, {"method": "vdW-DF3-opt2", "program": "VASP 6.6.1", "values": {"formation energy": -0.633}, "volume_above_measured_percent": -1.4}], "meta-GGAs": [{"method": "LAK", "program": "VASP 6.6.1", "values": {"formation energy": -0.619}, "volume_above_measured_percent": 0.6}, {"method": "MS2", "program": "VASP 6.6.1", "values": {"formation energy": -0.612}, "volume_above_measured_percent": -2.1}, {"method": "revTPSS", "program": "VASP 6.6.1", "notes": ["In our tests this functional took one or more elements, which it isn't run on, to energies that seem too low by over 0.1 eV per atom. A compound could do the same."], "values": {"formation energy": -0.654}, "volume_above_measured_percent": -1.9}, {"method": "r²SCAN", "program": "our DFT code", "values": {}, "volume_above_measured_percent": -0.4, "vCPU_hours": 0.25, "longest_run": "Our DFT code, r²SCAN single point (20 atoms, 160 k-points, spin-polarised, light settings): 38 s on 4 vCPUs (Intel Xeon)"}, {"method": "r²SCAN", "program": "VASP 6.6.1", "values": {}, "volume_above_measured_percent": -0.5}, {"method": "r²SCAN+D3", "program": "our DFT code", "values": {}, "volume_above_measured_percent": -1.5, "vCPU_hours": 0.24, "longest_run": "Our DFT code, r²SCAN+D3 single point (20 atoms, 48 k-points, spin-polarised): 34 s on 4 vCPUs (Intel Xeon)"}, {"method": "r²SCAN+D4", "program": "our DFT code", "values": {}, "volume_above_measured_percent": -1.3, "vCPU_hours": 0.38, "longest_run": "Our DFT code, r²SCAN+D4 single point (20 atoms, 48 k-points, spin-polarised): 35 s on 4 vCPUs (Intel Xeon)"}, {"method": "r²SCAN+rVV10", "program": "our DFT code", "values": {}, "volume_above_measured_percent": -0.9, "vCPU_hours": 0.36, "longest_run": "Our DFT code, r²SCAN+rVV10 single point with band energies (20 atoms, 216 k-points, bands at 115 k-points): 34 s on 16 vCPUs (Intel Xeon)"}, {"method": "SCAN", "program": "VASP 6.6.1", "values": {"formation energy": -0.639}, "volume_above_measured_percent": -1.6}], "hybrid functionals": [{"method": "B3LYP", "program": "our DFT code", "values": {"formation energy": -0.616}, "volume_above_measured_percent": 0.7, "vCPU_hours": 2.1, "longest_run": "Our DFT code, B3LYP relaxation (20 atoms, 54 k-points, 5 steps): 7.3 min on 16 vCPUs (Intel Xeon)"}, {"method": "HSE06", "program": "our DFT code", "values": {"formation energy": -0.646}, "volume_above_measured_percent": -1.1, "vCPU_hours": 1.1, "longest_run": "Our DFT code, HSE06 relaxation (20 atoms, 54 k-points, 6 steps): 3.5 min on 16 vCPUs (AMD EPYC)"}, {"method": "HSE06+D3", "program": "our DFT code", "values": {"formation energy": -0.712}, "volume_above_measured_percent": -4.0, "vCPU_hours": 2.7, "longest_run": "Our DFT code, HSE06+D3 relaxation (20 atoms, 54 k-points, 6 steps): 8.9 min on 16 vCPUs (Intel Xeon)"}, {"method": "HSEsol", "program": "our DFT code", "values": {"formation energy": -0.667}, "volume_above_measured_percent": -2.5, "vCPU_hours": 0.86, "longest_run": "Our DFT code, HSEsol relaxation (20 atoms, 54 k-points, 6 steps): 2.3 min on 16 vCPUs (AMD EPYC)"}, {"method": "PBE0", "program": "our DFT code", "values": {}, "volume_above_measured_percent": -1.2, "vCPU_hours": 2.1, "longest_run": "Our DFT code, PBE0 relaxation (20 atoms, 54 k-points, 5 steps): 7.2 min on 16 vCPUs (Intel Xeon)"}, {"method": "r²SCAN0", "program": "our DFT code", "values": {"formation energy": -0.684}, "volume_above_measured_percent": -1.2, "vCPU_hours": 2.7, "longest_run": "Our DFT code, r²SCAN0 relaxation (20 atoms, 54 k-points, 6 steps): 9.5 min on 16 vCPUs (Intel Xeon)"}, {"method": "r²SCANh", "program": "our DFT code", "values": {"formation energy": -0.679}, "volume_above_measured_percent": -0.8, "vCPU_hours": 2.5, "longest_run": "Our DFT code, r²SCANh relaxation (20 atoms, 54 k-points, 6 steps): 8.8 min on 16 vCPUs (Intel Xeon)"}]}, "without_a_value": [{"methods": ["OFR2 in VASP"], "why": "Our set-up doesn't run it."}], "notes_on_the_results": {"notes_on_several_methods": [{"methods": ["r²SCAN", "r²SCAN+D3", "r²SCAN+D4", "r²SCAN+rVV10"]}]}}